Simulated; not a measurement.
{"formula": "BaZn2As2", "space_group": "I4/mmm", "property": "Seebeck coefficient against doping and temperature", "of": {"carriers": "electrons"}, "method": {"name": "Boltzmann equation at a constant relaxation time, on HSE06's bands with spin–orbit coupling, as our own script fitted them to its levels and r²SCAN's", "program": "The DFT code and BoltzTraP2 26.3.1", "known_error": "In our tests on five undoped semimetals at 300 K, it had the wrong sign in two, and missed the measured coefficients by 8 to 79 μV/K, while it gave another, Fe₂VAl, a false gap of about 1 eV. In later tests with the DFT code on ScAs and WSi₂, whose bands overlap by over 1 eV, it had the right signs, and missed their small coefficients by up to 7 μV/K. In our tests on 16 doped crystals with gaps under 1 eV in r²SCAN, it missed 66 measured coefficients by 20 μV/K in the median, and nine in ten by under 70."}, "notes": ["BoltzTraP2 interpolated the bands from 173 k-points that symmetry leaves distinct, and misses further points near the edges by about 1 meV.", "The undoped values hang on the gap, and the coefficient above all on the assumption that electrons and holes have the same relaxation time. At 300 K they hold only for a perfect crystal, since a real one's defects can outnumber so few carriers.", "Each mass is that of one parabolic band with as many electrons and the same conductivity or Seebeck coefficient. Those are of the electrons alone, and count the undoped crystal's own among them.", "The values without an axis are for grains of all orientations side by side.", "While one sign of carrier conducts, the coefficient depends on how the relaxation time changes with energy, and not on its length. The second set of values has scattering in proportion to the density of states, which in doped crystals missed measurements by more, nearly always falling short, and sometimes had the wrong sign.", "Doping only moves the Fermi level in the static crystal's bands, which is crude at 10²¹ per cm³. Phonon drag and polarons are left out, and whether the crystal can be so doped or so heated isn't calculated.", "The remaining notes are on the crystal's structure and ground state.", "A real form can lie above another if it is made at high pressure or temperature. DFT can also misrank two forms, as r²SCAN puts rutile above anatase, and hcp Co above bcc."], "caution": "Some of these results are doubtful; see the notes after them.", "structure": {"cell": {"a": 4.113, "c": 13.636}, "sites": [["Ba", "2a", 0, 0, 0], ["Zn", "4d", 0, 0.5, 0.25], ["As", "4e", 0, 0, 0.3617]], "relaxed_in": "r²SCAN", "starting_structure": "a calculated one from the Materials Project"}, "values": {"net_doping_per_cm3": [1e+18, 1e+19, 1e+20, 1e+21], "seebeck_coefficient_microvolt_per_K": {"300 K": [-353, -168, -48, null], "600 K": [-176, -242, -92, null], "900 K": [-81, -200, -131, null]}, "seebeck_coefficient_with_scattering_by_density_of_states_microvolt_per_K": {"300 K": [-304, -128, -24, null], "600 K": [-179, -194, -53, null], "900 K": [-122, -177, -79, null]}, "seebeck_coefficient_by_axis_microvolt_per_K": {"a": {"300 K": [-353, -168, -47, null], "600 K": [-305, -246, -92, null], "900 K": [-204, -246, -130, null]}, "c": {"300 K": [-351, -175, -54, null], "600 K": [250, -198, -101, null], "900 K": [236, 67, -140, null]}}, "conductivity_over_relaxation_time_1e18_per_ohm_m_s": {"300 K": [0.11, 1.1, 9.3, null], "600 K": [0.24, 1.0, 9.0, null], "900 K": [0.91, 1.3, 8.7, null]}, "conductivity_over_relaxation_time_by_axis_1e18_per_ohm_m_s": {"a": {"300 K": [0.15, 1.5, 13, null], "600 K": [0.27, 1.4, 12, null], "900 K": [0.98, 1.7, 12, null]}, "c": {"300 K": [0.024, 0.24, 2.4, null], "600 K": [0.17, 0.26, 2.4, null], "900 K": [0.76, 0.59, 2.4, null]}}, "undoped_seebeck_coefficient_microvolt_per_K": {"300 K": -21, "600 K": -49, "900 K": -58}, "undoped_seebeck_coefficient_with_scattering_by_density_of_states_microvolt_per_K": {"300 K": -24, "600 K": -87, "900 K": -109}, "undoped_seebeck_coefficient_by_axis_microvolt_per_K": {"a": {"300 K": -366, "600 K": -248, "900 K": -191}, "c": {"300 K": 526, "600 K": 325, "900 K": 247}}, "undoped_conductivity_over_relaxation_time_1e18_per_ohm_m_s": {"300 K": 0.0058, "600 K": 0.21, "900 K": 0.89}, "undoped_conductivity_over_relaxation_time_by_axis_1e18_per_ohm_m_s": {"a": {"300 K": 0.0053, "600 K": 0.2, "900 K": 0.93}, "c": {"300 K": 0.0067, "600 K": 0.22, "900 K": 0.81}}, "undoped_carriers_of_each_sign_per_cm3": {"300 K": 2.7e+16, "600 K": 1.2e+18, "900 K": 5.7e+18}, "fermi_level_above_the_conduction_band_bottom_eV": {"300 K": [-0.04, 0.04, 0.22, null], "600 K": [-0.11, -0.01, 0.2, null], "900 K": [-0.11, -0.05, 0.18, null]}, "conductivity_mass_in_electron_masses": {"300 K": [0.26, 0.27, 0.3, null], "600 K": [0.28, 0.28, 0.31, null], "900 K": [0.3, 0.3, 0.32, null]}, "seebeck_mass_in_electron_masses": {"300 K": [0.34, 0.34, 0.35, null], "600 K": [0.34, 0.34, 0.35, null], "900 K": [0.35, 0.35, 0.37, null]}, "highest_power_factor_over_relaxation_time_1e10_W_per_m_K2_s": {"300 K": 3.1, "600 K": 8.2, "900 K": 17}, "doping_at_that_power_factor_per_cm3": {"300 K": 2e+19, "600 K": 5e+19, "900 K": 5e+20}, "seebeck_coefficient_at_that_power_factor_microvolt_per_K": {"300 K": -136, "600 K": -134, "900 K": -72}, "with_a_coefficient_of_at_least_100_microvolt_per_K": {"highest_power_factor_over_relaxation_time_1e10_W_per_m_K2_s": {"900 K": 15}, "doping_at_that_power_factor_per_cm3": {"900 K": 1e+20}, "seebeck_coefficient_at_that_power_factor_microvolt_per_K": {"900 K": -117}}, "gap_of_these_bands_eV": 0.27}, "ground_state": {"method": "r²SCAN", "program": "dft", "energy_above_hull_meV_per_atom": 28, "magnetic_order": "none"}, "notes_on_the_results": {"notes": ["The bands are r²SCAN's, corrected by a fit to HSE06's own levels at 44 k-points. Near the edges the fit misses a point that is left out of it by about 2 meV, on average.", "The bands have a gap of 0.27 eV, against an overlap of 0.02 eV in r²SCAN with spin–orbit coupling.", "Within 0.3 eV of their bottom, the conduction bands have minima at the zone-boundary point k = (0, 0, 1) (one valley). Here k is in the reciprocal axes of the conventional cell. Valleys with a barrier of under 15 meV between them count as one.", "If the real crystal has a gap, even HSE06 may leave it too narrow or closed, since the structure was relaxed without one, which can move the bonds that set it.", "The undoped crystal's own electrons and holes change the coefficient by 10 μV/K or more up to 10¹⁸ per cm³ at 600 K and up to 10¹⁹ at 900 K, and the second set's often at heavier doping and lower temperature too. Those values hang on the gap, and on giving electrons and holes the same relaxation time.", "A null Seebeck coefficient at one doping is where the Fermi level would lie over 0.5 eV beyond the gap, which wasn't calculated.", "The highest power factor is sought among the dopings of 10¹⁷ to 10²¹ per cm³ that give the coefficient the carriers' own sign, and leave the Fermi level within 0.5 eV of the gap. At 900 K it is still rising at one of those limits. At 900 K its coefficient is under 100 μV/K in size, so the carriers' own conduction of heat would leave a poor thermoelectric.", "The remaining notes are on the crystal's structure and ground state.", "The crystal lies 28 meV per atom above another structure of this formula, a measured one (COD 7221354) in space group Pnma.", "The ground state's bands, in r²SCAN, touch or overlap only slightly, and that functional can close a real gap."]}, "run_times": {"this_property": ["r²SCAN+SOC single point with band energies, 6 runs (5 atoms, 512 k-points): from 10 s (bands at 25 k-points) to 13 s (bands at 84 k-points) on 16 vCPUs (AMD EPYC), summing to 68 s.", "Gaussian-process model of a hybrid's correction to the bands, 3 runs: 1 s each on 4 vCPUs (AMD EPYC), summing to 3 s.", "HSE06+SOC single point with band energies, 2 runs (5 atoms, 75 k-points, light settings): 40 s (bands at 14 k-points) and 55 s (bands at 18 k-points) on 16 vCPUs (AMD EPYC).", "BoltzTraP2, band interpolation and Boltzmann transport (5 atoms, 5 bands, 173 irreducible k-points): 11 s on 4 vCPUs (AMD EPYC).", "BoltzTraP2, band interpolation and search for valleys (5 atoms, 5 bands, 173 irreducible k-points): 9 s on 4 vCPUs (AMD EPYC).", "Together these used 45 vCPU-minutes."]}}